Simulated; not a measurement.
{"formula": "Ni3Rh3Cu", "space_group": "P6_3/m", "property": "electric field gradients and quadrupole couplings", "method": {"name": "r²SCAN", "program": "our DFT code", "known_error": "In our tests on 74 crystals, none a known magnet or with a U, 83 quadrupole couplings lay typically 10% from the measured ones, but small ones can be far off, and in four salts with nearly degenerate d orbitals Fe's Mössbauer splittings were mostly 1.6 to 3 times too large."}, "notes": ["The gradients are for atoms at rest. Vzz is the tensor's principal value of largest size. A coupling is the size of eQVzz/h, for the isotope's tabulated quadrupole moment Q (Stone, IAEA, INDC(NDS)-0833, 2021).", "The gradient at Ni is less sure than the known error says. In our repeats of gradients over 0.3 × 10²¹ V/m² that passed our other checks, our DFT code's and VASP's sizes differed by over a quarter at 17 of 48 sites of Ni and 12 of 44 of Ir, against 4% of all others.", "The gradients are those of the magnetic state, whose order, uneven filling of the orbitals or slight distortion can give a site a gradient or an asymmetry that the structure's symmetry forbids. Where it makes a site's atoms differ, the largest is given. An NQR line leaves out the hyperfine field of that order, which would split it.", "The remaining notes are on the crystal's structure and ground state.", "r²SCAN can give a metal moments that are too large, or that the real one lacks, and can choose the wrong order."], "caution": "Some of these results are doubtful; see the notes after them.", "values": {"sites": {"Ni": {"Vzz_1e21_V_per_m2": -1.85, "asymmetry": 0.29, "isotope": "61Ni", "quadrupole_coupling_size_MHz": 7.25, "highest_NQR_line_MHz": 3.68}, "Rh": {"Vzz_1e21_V_per_m2": 1.48, "asymmetry": 0.89}, "Cu": {"Vzz_1e21_V_per_m2": -0.14, "asymmetry": 0.0, "Vzz_axis": "along c", "isotope": "63Cu", "quadrupole_coupling_size_MHz": 0.732, "highest_NQR_line_MHz": 0.366}}}, "structure": {"cell": {"a": 6.886, "c": 4.207}, "sites": [["Ni", "6h", 0.0409, 0.2251, 0.25], ["Rh", "6h", 0.4675, 0.3752, 0.25], ["Cu", "2c", "1/3", "2/3", 0.25]], "relaxed_in": "r²SCAN", "starting_structure": "a calculated one from the Alexandria database"}, "ground_state": {"method": "r²SCAN", "program": "our DFT code", "energy_above_hull_meV_per_atom": 66, "magnetic_order": "ferromagnetic"}, "notes_on_the_results": {"notes": ["At Cu, a coarser mesh of k-points changes the gradient by 9%.", "By Löwdin's projections, Cu's d orbitals hold 9.68 electrons, and dxy + dx²−y² − (dxz + dyz)/2 − dz² is +0.02, with z along the axis of Vzz. These counts move charge from anions to cations, so they compare only between sites with like neighbours, and to about 0.03 electron. A positive imbalance makes Vzz more positive, but uneven p orbitals, which aren't counted, often outweigh it.", "At Ni and Rh, a coarser mesh of k-points may change the gradient by up to a quarter, or by 0.04 × 10²¹ V/m² where it is small.", "Where the asymmetry is near 1, Vzz's sign and axis say little.", "The remaining notes are on the crystal's structure and ground state.", "The ground state leaves out spin–orbit coupling, which is strong on Rh, and can change or remove the moments, and with them the order and any gap."]}, "run_times": {"this_property": ["Our DFT code, r²SCAN single point with electric field gradients, 2 runs (14 atoms, spin-polarised): 95 s (588 k-points) and 2.5 min (1,500 k-points) on 16 vCPUs (Intel Xeon).", "Our DFT code, r²SCAN single point (14 atoms, 588 k-points, spin-polarised): 93 s on 16 vCPUs (Intel Xeon).", "Together these used 90 vCPU-minutes."]}}